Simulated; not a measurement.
{"formula": "Ba2Mg3GaGe4", "space_group": "P-4m2", "property": "relaxed structure and formation energy", "method": {"name": "r²SCAN", "program": "dft", "known_error": "On alloys and other crystals with few anions or none in our tests, it missed measured formation enthalpies by 0.05 eV per atom and volumes by 1.5% on average. Its competing phases and elements may have used any of our builds. Put on one zero, their energies agreed within 0.13 meV per atom in nine of ten, but about one magnetic run in fifty ended in another state."}, "notes": ["A learned potential took the relaxation's first steps, and DFT finished it. No distortion of lower symmetry was looked for, except any that an order of spins or orbitals brings, so the crystal may be unstable against one.", "The hull is built from a list of measured and predicted phases of these elements, in the same method. Most of those were relaxed by a learned potential and then loosely by DFT, which in a few left the potential's cell as it was.", "The states at the Fermi level are averaged over about 0.1 eV.", "A label such as Mg1 counts that element's sites, in the structure's order.", "The formation energy is relative to bcc Ba, hcp Mg, α-Ga and diamond Ge.", "Our list of phases has no other structure of this formula, so none was compared."], "structure": {"cell": {"a": 4.68, "c": 11.056}, "sites": [["Ba", "2g", 0, 0.5, 0.2534], ["Mg", "1a", 0, 0, 0], ["Mg", "2g", 0, 0.5, 0.6239], ["Ga", "1b", 0.5, 0.5, 0], ["Ge", "1c", 0.5, 0.5, 0.5], ["Ge", "1d", 0, 0, 0.5], ["Ge", "2g", 0, 0.5, 0.8699]], "relaxed_in": "r²SCAN", "before_relaxation": {"source": "a calculated one from the Alexandria database", "space_group": "P-4m2", "cell": {"a": 4.716, "c": 11.173}, "sites": [["Ba", "2g", 0, 0.5, 0.2513], ["Mg", "1a", 0, 0, 0], ["Mg", "2g", 0, 0.5, 0.6266], ["Ga", "1b", 0.5, 0.5, 0], ["Ge", "1c", 0.5, 0.5, 0.5], ["Ge", "1d", 0, 0, 0.5], ["Ge", "2g", 0, 0.5, 0.8706]]}}, "values": {"formation_energy_eV_per_atom": -0.483, "energy_above_hull_meV_per_atom": 57, "cohesive_energy_eV_per_atom": 3.24, "band_gap_eV": 0.0, "states_at_fermi_level_per_eV_per_atom": 0.2, "unenhanced_sommerfeld_coefficient_mJ_per_K2_per_mol_of_atoms": 0.47, "density_g_per_cm3": 4.85, "volume_Å3_per_atom": 24.21, "magnetic_order": "none", "dimensions_of_bonding": 3, "is_polar": false, "nearest_neighbours_Å": {"Mg–Ge": 2.71, "Ga–Ge": 2.75, "Ba–Mg": 3.58}, "neighbours": {"Ba": "6 Mg (4 at 3.58 and 2 at 3.65 Å), 8 Ge (4 at 3.58 and 4 at 3.59 Å) and 2 Ga at 3.65 Å [1 more Ge at 4.24 Å]", "Mg1": "4 Ge at 2.75 Å, 4 Ga at 3.31 Å and 4 Ba at 3.65 Å", "Mg2": "5 Ge (4 at 2.71 and 1 at 2.72 Å) and 4 Ba at 3.58 Å", "Ga": "4 Ge at 2.75 Å, 4 Mg at 3.31 Å and 4 Ba at 3.65 Å", "Ge1 and Ge2": "4 Mg at 2.71 Å, 4 Ge at 3.31 Å and 4 Ba at 3.59 Å", "Ge3": "3 Mg (1 at 2.72 and 2 at 2.75 Å), 2 Ga at 2.75 Å and 4 Ba at 3.58 Å [1 more Ba at 4.24 Å]"}, "lowest_mixture_of_other_formulas": [{"formula": "BaMg2Ge2", "space_group": "I4/mmm", "share_of_atoms": 0.75, "formation_energy_eV_per_atom": -0.556, "structure_is_from": "the Materials Project"}, {"formula": "BaGa2Ge2", "space_group": "Pnma", "share_of_atoms": 0.25, "formation_energy_eV_per_atom": -0.49, "structure_is_by_analogy": true}], "energy_above_that_mixture_meV_per_atom": 57}, "notes_on_the_results": {"notes": ["No moments survive from a start with parallel spins."]}, "run_times": {"relaxation_and_ground_state": ["The learned potential PET-MAD, first guess at the structure, which DFT may not use (10 atoms): 12 s on 4 vCPUs (AMD EPYC).", "r²SCAN single point, 4 runs (10 atoms): from 9 s (128 k-points, light settings) to 21 s (384 k-points) on 4 vCPUs (AMD EPYC), summing to 65 s.", "r²SCAN relaxation (10 atoms, 192 k-points, 5 steps): 13 s on 16 vCPUs (AMD EPYC).", "r²SCAN single point with band energies (10 atoms, 196 k-points, bands at 101 k-points): 13 s on 16 vCPUs (AMD EPYC).", "Together these used 12 vCPU-minutes."]}}